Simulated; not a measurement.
{"series": "Reduction of M(IV) with 4 × fluoride, at a net charge of 0, to M(III), with no proton", "what_changes": "the element M", "about": "These values are gathered from the members' own records, and the series may have further members that aren't given here. A pair of members is compared in the methods that have both. The methods disagree on it if two put it in opposite orders, each by more than any stated margin, and it's otherwise too close to tell if one is within that margin. Signs are counted likewise. A percentage is null where the mean size is within the margin. Agreement between methods doesn't show that they're right.", "quantities": [{"quantity": "standard potential against the hydrogen electrode, in V, with 12 outer waters", "methods_and_checks": ["Single points in def2-TZVPD and SMD water, with any CCSD(T) in a local approximation (DLPNO) and near its basis limit, on B3LYP-D4's structures and vibrations of the lowest forms that a learned potential proposed, at 25 °C. Any CCSD(T) has ωB97M-V's outer waters. All methods share their arrangements, which scatter by about 6 kJ/mol a solute, so small differences between members may be chance. Against 76 potentials that were measured, or follow from measured constants, ωB97M-V's values with 12 outer waters were 0.20 V off on average (34% of their mean size), with a mean error of +0.12. The other methods' average misses were: PBE0-D3(BJ) 0.19, r²SCAN-D4 0.31, CCSD(T) 0.08 (on 12). Between like-charged cases that differ only in the ion or the ligand, the 104 changes were off by 35% of their measured mean size, and 96% of the 83 of 0.2 V or more had the right sign. Within one oxidation state, the 46 changes were off by 14% of their measured mean size, and 100% of the 35 of 0.2 V or more had the right sign. The check of ωB97M-V, whose marks were 0.3 V, 50% and 85%, was passed."], "members": [{"member": "Ti", "note": "[TiF₄(H₂O)₂] + e⁻ ⇌ [TiF₄(H₂O)₂]⁻.", "ωB97M-V": 0.04, "PBE0-D3(BJ)": -0.15, "r²SCAN-D4": -0.62}, {"member": "Mo", "note": "[MoF₄(H₂O)₂] + e⁻ ⇌ [MoF₄(H₂O)₂]⁻. Its record lists a doubt.", "ωB97M-V": -0.03, "PBE0-D3(BJ)": -0.07, "r²SCAN-D4": -0.3}, {"member": "Ru", "note": "[RuF₄(H₂O)₂] + e⁻ ⇌ [RuF₄(H₂O)₂]⁻.", "ωB97M-V": 1.14, "PBE0-D3(BJ)": 0.79, "r²SCAN-D4": 0.36}, {"member": "Ce", "note": "[CeF₄(H₂O)₄] + e⁻ ⇌ [CeF₄(H₂O)₃]⁻ + H₂O.", "ωB97M-V": 0.92, "PBE0-D3(BJ)": 1.1, "r²SCAN-D4": 0.08}], "agreement": {"margin": 0.05, "all methods": {"on_each_member's_sign": {"agree": 2, "disagree": 0, "too_close_to_tell": 2}, "on_each_pair's_order": {"agree": 4, "disagree": 2}}, "PBE0-D3(BJ) against ωB97M-V": {"on_each_member's_sign": {"agree": 2, "disagree": 0, "too_close_to_tell": 2}, "on_each_pair's_order": {"agree": 4, "disagree": 2}, "mean_difference": -0.1, "mean_absolute_difference_as_percent_of_the_mean_size": 35.7, "mean_absolute_difference_in_changes_between_members_as_percent_of_their_mean_size": 39.6}, "r²SCAN-D4 against ωB97M-V": {"on_each_member's_sign": {"agree": 2, "disagree": 0, "too_close_to_tell": 2}, "on_each_pair's_order": {"agree": 5, "disagree": 1}, "mean_difference": -0.637, "mean_absolute_difference_as_percent_of_the_mean_size": 119.7, "mean_absolute_difference_in_changes_between_members_as_percent_of_their_mean_size": 41.7}}}, {"quantity": "standard potential against the hydrogen electrode, in V, with no outer waters", "methods_and_checks": ["Single points in def2-TZVPD and SMD water, with any CCSD(T) in a local approximation (DLPNO) and near its basis limit, on B3LYP-D4's structures and vibrations of the lowest forms that a learned potential proposed, at 25 °C. Each species' form was chosen by ωB97M-V, allowing for outer waters, and so needn't be its lowest without them, or in another method. Against 76 potentials that were measured, or follow from measured constants, ωB97M-V's values with no outer waters were 0.47 V off on average (83% of their mean size), with a mean error of +0.43. The other methods' average misses were: PBE0-D3(BJ) 0.36, r²SCAN-D4 0.27, LC-ωPBE-D3(BJ) 0.44, CCSD(T) 0.29 (on 12). Between like-charged cases that differ only in the ion or the ligand, the 104 changes were off by 29% of their measured mean size, and 99% of the 83 of 0.2 V or more had the right sign. Within one oxidation state, the 46 changes were off by 18% of their measured mean size, and 100% of the 35 of 0.2 V or more had the right sign. The check of ωB97M-V, whose marks were 0.3 V, 50% and 85%, was missed."], "members": [{"member": "Ti", "note": "[TiF₄(H₂O)₂] + e⁻ ⇌ [TiF₄(H₂O)₂]⁻.", "ωB97M-V": -0.33, "PBE0-D3(BJ)": -0.66, "r²SCAN-D4": -1.17, "LC-ωPBE-D3(BJ)": -0.42}, {"member": "Mo", "note": "[MoF₄(H₂O)₂] + e⁻ ⇌ [MoF₄(H₂O)₂]⁻. Its record lists a doubt.", "ωB97M-V": -0.17, "PBE0-D3(BJ)": -0.41, "r²SCAN-D4": -0.64, "LC-ωPBE-D3(BJ)": -0.29}, {"member": "Ru", "note": "[RuF₄(H₂O)₂] + e⁻ ⇌ [RuF₄(H₂O)₂]⁻.", "ωB97M-V": 0.95, "PBE0-D3(BJ)": 0.46, "r²SCAN-D4": 0.06, "LC-ωPBE-D3(BJ)": 0.65}, {"member": "Ce", "note": "[CeF₄(H₂O)₄] + e⁻ ⇌ [CeF₄(H₂O)₃]⁻ + H₂O.", "ωB97M-V": 0.6, "PBE0-D3(BJ)": 0.56, "r²SCAN-D4": -0.41, "LC-ωPBE-D3(BJ)": 0.92}], "agreement": {"margin": 0.05, "all methods": {"on_each_member's_sign": {"agree": 3, "disagree": 1}, "on_each_pair's_order": {"agree": 5, "disagree": 1}}, "PBE0-D3(BJ) against ωB97M-V": {"on_each_member's_sign": {"agree": 4, "disagree": 0}, "on_each_pair's_order": {"agree": 5, "disagree": 1}, "mean_difference": -0.275, "mean_absolute_difference_as_percent_of_the_mean_size": 53.7, "mean_absolute_difference_in_changes_between_members_as_percent_of_their_mean_size": 31.2}, "r²SCAN-D4 against ωB97M-V": {"on_each_member's_sign": {"agree": 3, "disagree": 1}, "on_each_pair's_order": {"agree": 6, "disagree": 0}, "mean_difference": -0.802, "mean_absolute_difference_as_percent_of_the_mean_size": 156.6, "mean_absolute_difference_in_changes_between_members_as_percent_of_their_mean_size": 36.2}, "LC-ωPBE-D3(BJ) against ωB97M-V": {"on_each_member's_sign": {"agree": 4, "disagree": 0}, "on_each_pair's_order": {"agree": 5, "disagree": 1}, "mean_difference": -0.0475, "mean_absolute_difference_as_percent_of_the_mean_size": 40.5, "mean_absolute_difference_in_changes_between_members_as_percent_of_their_mean_size": 41.0}}}]}